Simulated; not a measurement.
{"formula": "MgNiF6", "space_group": "R-3", "property": "Seebeck coefficient against doping and temperature", "of": {"carriers": "electrons"}, "method": {"name": "Boltzmann equation at a constant relaxation time, on r²SCAN+U's bands with spin–orbit coupling", "program": "The DFT code and BoltzTraP2 26.3.1", "known_error": "In our only tests with gaps over 1 eV in r²SCAN, on three oxides and TiCoSb, whose gaps reach 2.2 eV, it fell short of all 14 measured coefficients, typically by a third."}, "notes": ["BoltzTraP2 interpolated the bands from 105 k-points that symmetry leaves distinct, and misses further points near the edges by about 1 meV.", "Each mass is that of one parabolic band with as many electrons and the same conductivity or Seebeck coefficient.", "The values without an axis are for grains of all orientations side by side.", "While one sign of carrier conducts, the coefficient depends on how the relaxation time changes with energy, and not on its length. The second set of values has scattering in proportion to the density of states, which in doped crystals missed measurements by more, nearly always falling short, and sometimes had the wrong sign.", "Doping only moves the Fermi level in the static crystal's bands, which is crude at 10²¹ per cm³. Phonon drag and polarons are left out, and whether the crystal can be so doped or so heated isn't calculated.", "The remaining notes are on the crystal's structure and ground state.", "In a compound of low-spin Fe, Co or Ni without moments, the gap in r²SCAN+U can be too wide as well as too narrow."], "caution": "Some of these results are doubtful; see the notes after them.", "values": {"net_doping_per_cm3": [1e+18, 1e+19, 1e+20, 1e+21], "seebeck_coefficient_microvolt_per_K": {"300 K": [-830, -632, -434, -237], "600 K": [-877, -679, -480, -281], "900 K": [-895, -696, -498, -298]}, "seebeck_coefficient_with_scattering_by_density_of_states_microvolt_per_K": {"300 K": [-786, -588, -390, -196], "600 K": [-853, -655, -456, -258], "900 K": [-879, -680, -482, -282]}, "seebeck_coefficient_by_axis_microvolt_per_K": {"a": {"300 K": [-834, -636, -438, -240], "600 K": [-875, -677, -478, -279], "900 K": [-891, -693, -494, -294]}, "c": {"300 K": [-826, -628, -430, -233], "600 K": [-879, -680, -482, -283], "900 K": [-898, -699, -501, -301]}}, "conductivity_over_relaxation_time_1e18_per_ohm_m_s": {"300 K": [0.0026, 0.026, 0.26, 2.5], "600 K": [0.0015, 0.015, 0.15, 1.5], "900 K": [0.001, 0.01, 0.1, 0.98]}, "conductivity_over_relaxation_time_by_axis_1e18_per_ohm_m_s": {"a": {"300 K": [0.002, 0.02, 0.2, 1.9], "600 K": [0.0011, 0.011, 0.11, 1.1], "900 K": [0.00075, 0.0075, 0.075, 0.73]}, "c": {"300 K": [0.004, 0.04, 0.4, 3.7], "600 K": [0.0023, 0.023, 0.23, 2.2], "900 K": [0.0016, 0.016, 0.15, 1.5]}}, "fermi_level_above_the_conduction_band_bottom_eV": {"300 K": [-0.2, -0.14, -0.08, -0.02], "600 K": [-0.45, -0.33, -0.21, -0.09], "900 K": [-0.72, -0.54, -0.36, -0.18]}, "conductivity_mass_in_electron_masses": {"300 K": [11, 11, 11, 11], "600 K": [18, 18, 19, 19], "900 K": [28, 28, 28, 29]}, "seebeck_mass_in_electron_masses": {"300 K": [14, 14, 14, 13], "600 K": [9.7, 9.7, 9.7, 9.4], "900 K": [7.4, 7.4, 7.4, 7.2]}, "highest_power_factor_over_relaxation_time_1e10_W_per_m_K2_s": {"300 K": 14, "600 K": 12, "900 K": 8.7}, "doping_at_that_power_factor_per_cm3": {"300 K": 1e+21, "600 K": 1e+21, "900 K": 1e+21}, "seebeck_coefficient_at_that_power_factor_microvolt_per_K": {"300 K": -237, "600 K": -281, "900 K": -298}, "gap_of_these_bands_eV": 2.48}, "structure": {"cell": {"a": 4.831, "c": 13.021}, "sites": [["Mg", "3a", 0, 0, 0], ["Ni", "3b", 0, 0, 0.5], ["F", "18f", 0.0193, 0.3086, 0.5789]], "relaxed_in": "r²SCAN+U (U = 2.4 eV on Ni)", "starting_structure": "a calculated one from the Materials Project"}, "ground_state": {"method": "r²SCAN+U", "program": "dft", "energy_above_hull_meV_per_atom": 0, "magnetic_order": "none"}, "notes_on_the_results": {"notes": ["The electrons are so heavy that they may hop rather than move in bands, which the calculation assumes.", "The bands have a gap of 2.48 eV, against a gap of 2.48 eV without spin–orbit coupling.", "Within 0.3 eV of their bottom, the conduction bands have minima at the zone-boundary point k = (0, 0.5, 1) (3 valleys) and at a point near k = (0.32, 0.05, 1.21) (6 valleys, 0.12 eV higher). Here k is in the reciprocal axes of the conventional cell. Valleys with a barrier of under 15 meV between them count as one.", "The highest power factor is sought among the dopings of 10¹⁷ to 10²¹ per cm³ that give the coefficient the carriers' own sign, and leave the Fermi level within 0.5 eV of the gap. At 300, 600 and 900 K it is still rising at one of those limits."]}, "run_times": {"this_property": ["r²SCAN+U+SOC single point with band energies, 2 runs (8 atoms, 100 k-points): 6 s (bands at 59 k-points) and 7 s (bands at 78 k-points) on 16 vCPUs (AMD EPYC).", "BoltzTraP2, band interpolation and Boltzmann transport (8 atoms, 13 bands, 105 irreducible k-points): 8 s on 4 vCPUs (AMD EPYC).", "BoltzTraP2, band interpolation and search for valleys (8 atoms, 13 bands, 105 irreducible k-points): 3 s on 4 vCPUs (AMD EPYC).", "Together these used 4.2 vCPU-minutes."]}}